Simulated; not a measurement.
{"formula": "Sc6Ir5Cu", "space_group": "Cmmm", "property": "orbital make-up of the electronic states", "method": {"name": "r²SCAN, with Löwdin's projections of the states", "program": "our DFT code", "known_error": "In our tests on 61 crystals, our DFT code and VASP agreed within 0.05 eV on a centre and 1 point on a share nine times in ten, but another choice of orbitals often changes a share by 10 to 60% of itself, and typically moves a centre by 0.1 eV, or by 0.3 for an early metal's d and 0.7 for a metal's p."}, "notes": ["Our DFT code projects the states on free atoms' orbitals, made orthogonal by Löwdin's method, and our own script averages over energy, so counts and shares are approximate.", "A shell's centre is the mean energy of the middle 80% of its filled states, over all its element's atoms, and its marks are the means around their 10% and 90% points. Its count includes its share of the bonds, so a formally empty shell has one too.", "Energies are from the Fermi level, and states are counted down to −12 eV, or −17 for Sc 3d. A shell may have gaps between its marks, so its centre is a mean and needn't be a level. Weight in a distant band can pull a mark far out, and the centre too.", "Densities of states are of both spins, and are converged to about 5%, except beside narrow peaks and in dips. Those at the Fermi level are averaged over about 0.1 eV, so beside a steep edge they take in its tail.", "The rest of the states lies in shells that aren't named, such as most elements' outer s, or in no orbital, as between the atoms. Most metals' empty p shells aren't projected on, so their neighbours' counts and shares take in part of that weight.", "The d shell of Sc is wide enough to take in part of the neighbours' states, so its weight in the filled states and at the Fermi level can be too high.", "These states are calculated without spin–orbit coupling, which would split Ir 5d."], "values": {"filled_shells": {"Sc 3d": {"electrons_per_atom": 1.9, "centre_eV": -2.88, "lower_mark_eV": -4.8, "upper_mark_eV": -0.7}, "Ir 5d": {"electrons_per_atom": 8.1, "centre_eV": -3.1, "lower_mark_eV": -4.5, "upper_mark_eV": -1.8}, "Cu 3d": {"electrons_per_atom": 9.7, "centre_eV": -3.35, "lower_mark_eV": -4.0, "upper_mark_eV": -2.4}}, "states_at_the_fermi_level_per_eV_per_atom": 0.41, "mean_states_per_eV_per_atom_in_ranges_from_the_fermi_level": {"−1.5 to 0 eV": 0.36, "−0.3 to 0 eV": 0.37, "0 to 0.3 eV": 0.43, "0 to 1.5 eV": 0.62}, "shares_at_the_fermi_level_percent": {"Sc 3d": 40, "Ir 5d": 26, "Cu 3d": 4, "the rest": 31}, "states_at_the_fermi_level_per_eV_per_atom_of_its_element": {"Sc 3d": 0.33, "Ir 5d": 0.25, "Cu 3d": 0.19}}, "structure": {"cell": {"a": 4.559, "b": 13.689, "c": 6.387}, "sites": [["Sc", "4k", 0, 0, 0.2507], ["Sc", "8n", 0, 0.3332, 0.2512], ["Ir", "2b", 0.5, 0, 0], ["Ir", "4i", 0, 0.167, 0], ["Ir", "4j", 0, 0.1654, 0.5], ["Cu", "2c", 0.5, 0, 0.5]], "relaxed_in": "r²SCAN", "starting_structure": "a calculated one from the Alexandria database"}, "ground_state": {"method": "r²SCAN", "program": "our DFT code", "energy_above_hull_meV_per_atom": 4, "magnetic_order": "none"}, "notes_on_the_results": {"notes": ["Within 1.5 eV of the Fermi level the density of states, per eV and atom and averaged over about 0.1 eV, is highest (0.96) at +1.30 eV. Within 1.5 eV of the Fermi level it is lowest (0.24) at −0.55 eV."]}, "run_times": {"this_property": ["Our DFT code, r²SCAN single point with density of states (12 atoms, 384 k-points, 2,475-point k-mesh for the density of states): 57 s on 16 vCPUs (Intel Xeon)."]}}